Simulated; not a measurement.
{"formula": "Sc2GeO5", "space_group": "C2/c", "property": "shifts of the vibrations at Γ with pressure", "method": {"name": "harmonic modes at Γ, from force constants by perturbation theory in r²SCAN, in cells with 2% less and more volume, with the shape and atoms relaxed", "program": "The DFT code, with our own scripts for the modes and their slopes", "known_error": "In our tests on 14 insulators without moments, half of 62 measured slopes, all under 10 cm⁻¹ per GPa, were met within 0.4, and nine in ten within 1.1."}, "notes": ["A Grüneisen parameter is −d ln ν/d ln V, and a slope is that times the frequency over the bulk modulus, both at zero pressure and 0 K.", "In our tests, two codes' Grüneisen parameters differed by up to 0.15 for lines above 170 cm⁻¹, and mostly by up to 0.4 for those from 90 to 150, and none under 90 was compared. For a line near 90 cm⁻¹ that pressure softens fast, they were −5.9 and −4.4.", "Polar modes are taken at their transverse frequencies.", "The cell's angles change too, so the axes' changes needn't add up to the volume's.", "The remaining notes are on the crystal's structure and ground state.", "The gap in r²SCAN is typically 20 to 30% too narrow, by our tests."], "caution": "The crystal's structure or ground state is in some doubt; see the notes after the results.", "values": {"highest_mode_slope_cm-1_per_GPa": 5.8, "highest_mode_gruneisen_parameter": 1.04, "least_gruneisen_parameter_of_modes_from_50_cm-1": -1.4, "modes": [{"frequency_cm-1": 99, "symmetry": "Bu", "allowed_in": "infrared", "gruneisen_parameter": -0.9, "slope_cm-1_per_GPa": -0.6, "kinetic_energy_and_motion": "Ge 40%, O 34%, Sc 26%"}, {"frequency_cm-1": 106, "symmetry": "Au", "allowed_in": "infrared", "gruneisen_parameter": -0.3, "slope_cm-1_per_GPa": -0.2, "kinetic_energy_and_motion": "Ge 35%, O 33%, Sc 32%; shifts GeO₄ groups"}, {"frequency_cm-1": 117, "symmetry": "Bg", "allowed_in": "Raman", "gruneisen_parameter": -0.6, "slope_cm-1_per_GPa": -0.4, "kinetic_energy_and_motion": "Ge 39%, O 32%, Sc 29%; shifts GeO₄ groups"}, {"frequency_cm-1": 125, "symmetry": "Ag", "allowed_in": "Raman", "gruneisen_parameter": -0.4, "slope_cm-1_per_GPa": -0.3, "kinetic_energy_and_motion": "Ge 55%, O 31%; shifts GeO₄ groups"}, {"frequency_cm-1": 133, "symmetry": "Bg", "allowed_in": "Raman", "gruneisen_parameter": -1.4, "slope_cm-1_per_GPa": -1.2, "kinetic_energy_and_motion": "O 48%, Ge 43%; shifts GeO₄ groups"}, {"frequency_cm-1": 134, "symmetry": "Bu", "allowed_in": "infrared", "gruneisen_parameter": -1.1, "slope_cm-1_per_GPa": -1.0, "kinetic_energy_and_motion": "O 61%, Ge 22%, Sc 17%"}, {"frequency_cm-1": 136, "symmetry": "Ag", "allowed_in": "Raman", "gruneisen_parameter": -0.9, "slope_cm-1_per_GPa": -0.8, "kinetic_energy_and_motion": "Ge 45%, O 40%; shifts GeO₄ groups"}, {"frequency_cm-1": 140, "symmetry": "Bg", "allowed_in": "Raman", "gruneisen_parameter": -0.5, "slope_cm-1_per_GPa": -0.4, "kinetic_energy_and_motion": "Ge 36%, Sc 34%, O 29%"}, {"frequency_cm-1": 152, "symmetry": "Bu", "allowed_in": "infrared", "gruneisen_parameter": 0.0, "slope_cm-1_per_GPa": 0.0, "kinetic_energy_and_motion": "O 41%, Ge 30%, Sc 29%"}, {"frequency_cm-1": 154, "symmetry": "Au", "allowed_in": "infrared", "gruneisen_parameter": -0.4, "slope_cm-1_per_GPa": -0.4, "kinetic_energy_and_motion": "Ge 49%, O 32%, Sc 19%; shifts GeO₄ groups"}, {"frequency_cm-1": 158, "symmetry": "Ag", "allowed_in": "Raman", "gruneisen_parameter": 0.7, "slope_cm-1_per_GPa": 0.7, "kinetic_energy_and_motion": "Ge 35%, Sc 35%, O 30%"}, {"frequency_cm-1": 158, "symmetry": "Au", "allowed_in": "infrared", "gruneisen_parameter": -0.2, "slope_cm-1_per_GPa": -0.2, "kinetic_energy_and_motion": "Ge 37%, O 37%, Sc 27%"}, {"frequency_cm-1": 162, "symmetry": "Bg", "allowed_in": "Raman", "gruneisen_parameter": 0.2, "slope_cm-1_per_GPa": 0.2, "kinetic_energy_and_motion": "Ge 48%, Sc 29%, O 23%; shifts GeO₄ groups"}, {"frequency_cm-1": 168, "symmetry": "Ag", "allowed_in": "Raman", "gruneisen_parameter": -0.2, "slope_cm-1_per_GPa": -0.2, "kinetic_energy_and_motion": "O 44%, Ge 38%, Sc 18%; shifts GeO₄ groups"}, {"frequency_cm-1": 172, "symmetry": "Bg", "allowed_in": "Raman", "gruneisen_parameter": 0.26, "slope_cm-1_per_GPa": 0.3, "kinetic_energy_and_motion": "Sc 60%, O 22%, Ge 18%"}, {"frequency_cm-1": 173, "symmetry": "Au", "allowed_in": "infrared", "gruneisen_parameter": 0.23, "slope_cm-1_per_GPa": 0.3, "kinetic_energy_and_motion": "Sc 60%, O 36%"}, {"frequency_cm-1": 176, "symmetry": "Au", "allowed_in": "infrared", "gruneisen_parameter": -0.46, "slope_cm-1_per_GPa": -0.5, "kinetic_energy_and_motion": "O 45%, Ge 30%, Sc 25%"}, {"frequency_cm-1": 181, "symmetry": "Bg", "allowed_in": "Raman", "gruneisen_parameter": -0.08, "slope_cm-1_per_GPa": -0.1, "kinetic_energy_and_motion": "Sc 42%, O 42%, Ge 16%"}, {"frequency_cm-1": 181, "symmetry": "Ag", "allowed_in": "Raman", "gruneisen_parameter": -0.7, "slope_cm-1_per_GPa": -0.8, "kinetic_energy_and_motion": "O 64%, Sc 25%"}, {"frequency_cm-1": 182, "symmetry": "Bu", "allowed_in": "infrared", "gruneisen_parameter": 0.07, "slope_cm-1_per_GPa": 0.1, "kinetic_energy_and_motion": "O 39%, Ge 35%, Sc 26%"}, {"frequency_cm-1": 191, "symmetry": "Bu", "allowed_in": "infrared", "gruneisen_parameter": 0.48, "slope_cm-1_per_GPa": 0.6, "kinetic_energy_and_motion": "Sc 60%, Ge 26%"}, {"frequency_cm-1": 191, "symmetry": "Bg", "allowed_in": "Raman", "gruneisen_parameter": -0.41, "slope_cm-1_per_GPa": -0.5, "kinetic_energy_and_motion": "O 67%, Sc 20%"}, {"frequency_cm-1": 191, "symmetry": "Au", "allowed_in": "infrared", "gruneisen_parameter": 0.72, "slope_cm-1_per_GPa": 0.9, "kinetic_energy_and_motion": "Sc 57%, O 39%"}, {"frequency_cm-1": 195, "symmetry": "Ag", "allowed_in": "Raman", "gruneisen_parameter": 0.65, "slope_cm-1_per_GPa": 0.8, "kinetic_energy_and_motion": "Sc 62%, O 29%"}, {"frequency_cm-1": 200, "symmetry": "Bu", "allowed_in": "infrared", "gruneisen_parameter": 0.3, "slope_cm-1_per_GPa": 0.4, "kinetic_energy_and_motion": "Sc 59%, O 34%"}, {"frequency_cm-1": 201, "symmetry": "Au", "allowed_in": "infrared", "gruneisen_parameter": 0.73, "slope_cm-1_per_GPa": 1.0, "kinetic_energy_and_motion": "Sc 54%, O 42%"}, {"frequency_cm-1": 205, "symmetry": "Bu", "allowed_in": "infrared", "gruneisen_parameter": -1.14, "slope_cm-1_per_GPa": -1.5, "kinetic_energy_and_motion": "O 72%, Sc 18%"}, {"frequency_cm-1": 208, "symmetry": "Bg", "allowed_in": "Raman", "gruneisen_parameter": 0.06, "slope_cm-1_per_GPa": 0.1, "kinetic_energy_and_motion": "Sc 47%, O 37%, Ge 16%"}, {"frequency_cm-1": 210, "symmetry": "Ag", "allowed_in": "Raman", "gruneisen_parameter": 0.7, "slope_cm-1_per_GPa": 1.0, "kinetic_energy_and_motion": "Sc 63%, O 30%"}, {"frequency_cm-1": 214, "symmetry": "Ag", "allowed_in": "Raman", "gruneisen_parameter": 0.25, "slope_cm-1_per_GPa": 0.4, "kinetic_energy_and_motion": "O 41%, Sc 39%, Ge 19%"}, {"frequency_cm-1": 220, "symmetry": "Bu", "allowed_in": "infrared", "gruneisen_parameter": 0.66, "slope_cm-1_per_GPa": 0.9, "kinetic_energy_and_motion": "Sc 52%, O 33%"}, {"frequency_cm-1": 224, "symmetry": "Ag", "allowed_in": "Raman", "gruneisen_parameter": 0.2, "slope_cm-1_per_GPa": 0.3, "kinetic_energy_and_motion": "Sc 57%, O 38%"}, {"frequency_cm-1": 228, "symmetry": "Bg", "allowed_in": "Raman", "gruneisen_parameter": 0.55, "slope_cm-1_per_GPa": 0.8, "kinetic_energy_and_motion": "Sc 47%, O 31%, Ge 22%"}, {"frequency_cm-1": 229, "symmetry": "Au", "allowed_in": "infrared", "gruneisen_parameter": -0.51, "slope_cm-1_per_GPa": -0.8, "kinetic_energy_and_motion": "O 73%, Sc 21%"}, {"frequency_cm-1": 230, "symmetry": "Bu", "allowed_in": "infrared", "gruneisen_parameter": 0.94, "slope_cm-1_per_GPa": 1.4, "kinetic_energy_and_motion": "Sc 46%, O 37%, Ge 17%"}, {"frequency_cm-1": 233, "symmetry": "Bu", "allowed_in": "infrared", "gruneisen_parameter": 0.64, "slope_cm-1_per_GPa": 1.0, "kinetic_energy_and_motion": "Sc 55%, O 37%"}, {"frequency_cm-1": 240, "symmetry": "Bg", "allowed_in": "Raman", "gruneisen_parameter": 0.56, "slope_cm-1_per_GPa": 0.9, "kinetic_energy_and_motion": "Sc 47%, O 31%, Ge 23%"}, {"frequency_cm-1": 245, "symmetry": "Au", "allowed_in": "infrared", "gruneisen_parameter": -0.03, "slope_cm-1_per_GPa": 0.0, "kinetic_energy_and_motion": "O 76%, Sc 16%; bends GeO₄ groups"}, {"frequency_cm-1": 246, "symmetry": "Ag", "allowed_in": "Raman", "gruneisen_parameter": 0.51, "slope_cm-1_per_GPa": 0.8, "kinetic_energy_and_motion": "Sc 47%, O 45%"}, {"frequency_cm-1": 252, "symmetry": "Ag", "allowed_in": "Raman", "gruneisen_parameter": 1.11, "slope_cm-1_per_GPa": 1.8, "kinetic_energy_and_motion": "Sc 53%, O 33%"}, {"frequency_cm-1": 253, "symmetry": "Bg", "allowed_in": "Raman", "gruneisen_parameter": 0.63, "slope_cm-1_per_GPa": 1.0, "kinetic_energy_and_motion": "O 53%, Sc 25%, Ge 22%"}, {"frequency_cm-1": 253, "symmetry": "Au", "allowed_in": "infrared", "gruneisen_parameter": 0.04, "slope_cm-1_per_GPa": 0.1, "kinetic_energy_and_motion": "O 59%, Sc 36%"}, {"frequency_cm-1": 256, "symmetry": "Bg", "allowed_in": "Raman", "gruneisen_parameter": 1.3, "slope_cm-1_per_GPa": 2.2, "kinetic_energy_and_motion": "Sc 48%, O 40%"}, {"frequency_cm-1": 263, "symmetry": "Au", "allowed_in": "infrared", "gruneisen_parameter": 0.12, "slope_cm-1_per_GPa": 0.2, "kinetic_energy_and_motion": "O 59%, Ge 21%, Sc 20%"}, {"frequency_cm-1": 270, "symmetry": "Bu", "allowed_in": "infrared", "gruneisen_parameter": 1.17, "slope_cm-1_per_GPa": 2.1, "kinetic_energy_and_motion": "O 53%, Sc 31%, Ge 16%"}, {"frequency_cm-1": 277, "symmetry": "Ag", "allowed_in": "Raman", "gruneisen_parameter": 0.42, "slope_cm-1_per_GPa": 0.8, "kinetic_energy_and_motion": "O 56%, Sc 31%"}, {"frequency_cm-1": 285, "symmetry": "Bg", "allowed_in": "Raman", "gruneisen_parameter": 1.79, "slope_cm-1_per_GPa": 3.4, "kinetic_energy_and_motion": "O 54%, Sc 39%"}, {"frequency_cm-1": 287, "symmetry": "Ag", "allowed_in": "Raman", "gruneisen_parameter": 0.92, "slope_cm-1_per_GPa": 1.7, "kinetic_energy_and_motion": "O 59%, Sc 39%"}, {"frequency_cm-1": 292, "symmetry": "Bu", "allowed_in": "infrared", "gruneisen_parameter": 1.22, "slope_cm-1_per_GPa": 2.3, "kinetic_energy_and_motion": "O 52%, Sc 39%"}, {"frequency_cm-1": 293, "symmetry": "Au", "allowed_in": "infrared", "gruneisen_parameter": 1.04, "slope_cm-1_per_GPa": 2.0, "kinetic_energy_and_motion": "O 47%, Sc 32%, Ge 22%"}, {"frequency_cm-1": 294, "symmetry": "Bg", "allowed_in": "Raman", "gruneisen_parameter": 1.58, "slope_cm-1_per_GPa": 3.0, "kinetic_energy_and_motion": "Sc 52%, O 42%"}, {"frequency_cm-1": 296, "symmetry": "Bu", "allowed_in": "infrared", "gruneisen_parameter": -0.1, "slope_cm-1_per_GPa": -0.2, "kinetic_energy_and_motion": "O 79%, Sc 16%; bends GeO₄ groups"}, {"frequency_cm-1": 297, "symmetry": "Au", "allowed_in": "infrared", "gruneisen_parameter": 1.64, "slope_cm-1_per_GPa": 3.2, "kinetic_energy_and_motion": "O 44%, Sc 40%, Ge 16%"}, {"frequency_cm-1": 310, "symmetry": "Ag", "allowed_in": "Raman", "gruneisen_parameter": 0.69, "slope_cm-1_per_GPa": 1.4, "kinetic_energy_and_motion": "O 70%, Sc 27%"}, {"frequency_cm-1": 316, "symmetry": "Bg", "allowed_in": "Raman", "gruneisen_parameter": 1.78, "slope_cm-1_per_GPa": 3.7, "kinetic_energy_and_motion": "O 63%, Sc 27%; stretches Sc–O"}, {"frequency_cm-1": 319, "symmetry": "Bu", "allowed_in": "infrared", "gruneisen_parameter": 1.88, "slope_cm-1_per_GPa": 3.9, "kinetic_energy_and_motion": "O 58%, Sc 33%; stretches Sc–O"}, {"frequency_cm-1": 321, "symmetry": "Au", "allowed_in": "infrared", "gruneisen_parameter": 1.8, "slope_cm-1_per_GPa": 3.8, "kinetic_energy_and_motion": "Sc 50%, O 44%"}, {"frequency_cm-1": 323, "symmetry": "Ag", "allowed_in": "Raman", "gruneisen_parameter": 1.09, "slope_cm-1_per_GPa": 2.3, "kinetic_energy_and_motion": "O 56%, Sc 31%"}, {"frequency_cm-1": 325, "symmetry": "Bg", "allowed_in": "Raman", "gruneisen_parameter": 1.15, "slope_cm-1_per_GPa": 2.5, "kinetic_energy_and_motion": "O 62%, Sc 29%"}, {"frequency_cm-1": 326, "symmetry": "Bu", "allowed_in": "infrared", "gruneisen_parameter": 1.12, "slope_cm-1_per_GPa": 2.4, "kinetic_energy_and_motion": "O 49%, Sc 33%, Ge 18%"}, {"frequency_cm-1": 336, "symmetry": "Bu", "allowed_in": "infrared", "gruneisen_parameter": 1.86, "slope_cm-1_per_GPa": 4.1, "kinetic_energy_and_motion": "O 59%, Sc 27%; stretches Sc–O"}, {"frequency_cm-1": 339, "symmetry": "Bg", "allowed_in": "Raman", "gruneisen_parameter": 1.48, "slope_cm-1_per_GPa": 3.3, "kinetic_energy_and_motion": "O 70%, Sc 25%"}, {"frequency_cm-1": 342, "symmetry": "Au", "allowed_in": "infrared", "gruneisen_parameter": 1.36, "slope_cm-1_per_GPa": 3.0, "kinetic_energy_and_motion": "Sc 53%, O 39%"}, {"frequency_cm-1": 346, "symmetry": "Bu", "allowed_in": "infrared", "gruneisen_parameter": 1.5, "slope_cm-1_per_GPa": 3.4, "kinetic_energy_and_motion": "O 70%, Sc 21%; stretches Sc–O"}, {"frequency_cm-1": 348, "symmetry": "Bg", "allowed_in": "Raman", "gruneisen_parameter": 0.71, "slope_cm-1_per_GPa": 1.6, "kinetic_energy_and_motion": "O 58%, Sc 32%"}, {"frequency_cm-1": 348, "symmetry": "Au", "allowed_in": "infrared", "gruneisen_parameter": 1.29, "slope_cm-1_per_GPa": 2.9, "kinetic_energy_and_motion": "O 72%, Sc 21%; stretches Sc–O"}, {"frequency_cm-1": 355, "symmetry": "Ag", "allowed_in": "Raman", "gruneisen_parameter": 1.09, "slope_cm-1_per_GPa": 2.5, "kinetic_energy_and_motion": "O 72%, Sc 24%"}, {"frequency_cm-1": 360, "symmetry": "Bg", "allowed_in": "Raman", "gruneisen_parameter": 1.64, "slope_cm-1_per_GPa": 3.9, "kinetic_energy_and_motion": "O 56%, Sc 35%; stretches Sc–O"}, {"frequency_cm-1": 362, "symmetry": "Ag", "allowed_in": "Raman", "gruneisen_parameter": 1.77, "slope_cm-1_per_GPa": 4.2, "kinetic_energy_and_motion": "Sc 49%, O 46%; stretches Sc–O"}, {"frequency_cm-1": 364, "symmetry": "Bu", "allowed_in": "infrared", "gruneisen_parameter": 1.28, "slope_cm-1_per_GPa": 3.1, "kinetic_energy_and_motion": "O 64%, Sc 23%; stretches Sc–O"}, {"frequency_cm-1": 365, "symmetry": "Au", "allowed_in": "infrared", "gruneisen_parameter": 1.06, "slope_cm-1_per_GPa": 2.5, "kinetic_energy_and_motion": "Sc 49%, O 45%"}, {"frequency_cm-1": 375, "symmetry": "Ag", "allowed_in": "Raman", "gruneisen_parameter": 1.35, "slope_cm-1_per_GPa": 3.3, "kinetic_energy_and_motion": "O 79%; stretches Sc–O"}, {"frequency_cm-1": 376, "symmetry": "Bg", "allowed_in": "Raman", "gruneisen_parameter": 1.5, "slope_cm-1_per_GPa": 3.7, "kinetic_energy_and_motion": "Sc 51%, O 42%"}, {"frequency_cm-1": 376, "symmetry": "Bu", "allowed_in": "infrared", "gruneisen_parameter": 1.36, "slope_cm-1_per_GPa": 3.3, "kinetic_energy_and_motion": "O 45%, Sc 42%; stretches Sc–O"}, {"frequency_cm-1": 380, "symmetry": "Ag", "allowed_in": "Raman", "gruneisen_parameter": 1.56, "slope_cm-1_per_GPa": 3.9, "kinetic_energy_and_motion": "O 67%, Sc 24%; stretches Sc–O"}, {"frequency_cm-1": 380, "symmetry": "Au", "allowed_in": "infrared", "gruneisen_parameter": 1.3, "slope_cm-1_per_GPa": 3.2, "kinetic_energy_and_motion": "O 49%, Sc 36%; stretches Sc–O"}, {"frequency_cm-1": 386, "symmetry": "Au", "allowed_in": "infrared", "gruneisen_parameter": 1.3, "slope_cm-1_per_GPa": 3.3, "kinetic_energy_and_motion": "Sc 58%, O 42%; stretches Sc–O"}, {"frequency_cm-1": 387, "symmetry": "Bu", "allowed_in": "infrared", "gruneisen_parameter": 1.5, "slope_cm-1_per_GPa": 3.8, "kinetic_energy_and_motion": "O 51%, Sc 45%; stretches Sc–O"}, {"frequency_cm-1": 387, "symmetry": "Bg", "allowed_in": "Raman", "gruneisen_parameter": 1.0, "slope_cm-1_per_GPa": 2.5, "kinetic_energy_and_motion": "O 59%, Sc 33%; stretches Sc–O"}, {"frequency_cm-1": 391, "symmetry": "Ag", "allowed_in": "Raman", "gruneisen_parameter": 1.49, "slope_cm-1_per_GPa": 3.8, "kinetic_energy_and_motion": "Sc 51%, O 45%; stretches Sc–O"}, {"frequency_cm-1": 396, "symmetry": "Au", "allowed_in": "infrared", "gruneisen_parameter": 0.85, "slope_cm-1_per_GPa": 2.2, "kinetic_energy_and_motion": "O 55%, Sc 36%"}, {"frequency_cm-1": 397, "symmetry": "Bg", "allowed_in": "Raman", "gruneisen_parameter": 1.17, "slope_cm-1_per_GPa": 3.0, "kinetic_energy_and_motion": "O 57%, Sc 28%, Ge 15%; stretches Sc–O"}, {"frequency_cm-1": 400, "symmetry": "Bu", "allowed_in": "infrared", "gruneisen_parameter": 1.58, "slope_cm-1_per_GPa": 4.1, "kinetic_energy_and_motion": "O 75%, Sc 19%; stretches Sc–O"}, {"frequency_cm-1": 408, "symmetry": "Ag", "allowed_in": "Raman", "gruneisen_parameter": 1.08, "slope_cm-1_per_GPa": 2.9, "kinetic_energy_and_motion": "O 89%; stretches Sc–O"}, {"frequency_cm-1": 409, "symmetry": "Au", "allowed_in": "infrared", "gruneisen_parameter": 1.19, "slope_cm-1_per_GPa": 3.2, "kinetic_energy_and_motion": "O 71%, Sc 24%; stretches Sc–O"}, {"frequency_cm-1": 414, "symmetry": "Bu", "allowed_in": "infrared", "gruneisen_parameter": 1.27, "slope_cm-1_per_GPa": 3.4, "kinetic_energy_and_motion": "O 71%, Sc 17%; stretches Sc–O"}, {"frequency_cm-1": 416, "symmetry": "Ag", "allowed_in": "Raman", "gruneisen_parameter": 1.42, "slope_cm-1_per_GPa": 3.9, "kinetic_energy_and_motion": "Sc 58%, O 41%; stretches Sc–O"}, {"frequency_cm-1": 419, "symmetry": "Au", "allowed_in": "infrared", "gruneisen_parameter": 1.23, "slope_cm-1_per_GPa": 3.4, "kinetic_energy_and_motion": "O 74%, Sc 22%; stretches Sc–O"}, {"frequency_cm-1": 424, "symmetry": "Bg", "allowed_in": "Raman", "gruneisen_parameter": 1.01, "slope_cm-1_per_GPa": 2.8, "kinetic_energy_and_motion": "O 84%; stretches Sc–O"}, {"frequency_cm-1": 424, "symmetry": "Ag", "allowed_in": "Raman", "gruneisen_parameter": 1.42, "slope_cm-1_per_GPa": 4.0, "kinetic_energy_and_motion": "O 64%, Sc 32%; stretches Sc–O"}, {"frequency_cm-1": 425, "symmetry": "Bg", "allowed_in": "Raman", "gruneisen_parameter": 1.4, "slope_cm-1_per_GPa": 3.9, "kinetic_energy_and_motion": "O 84%; stretches Sc–O"}, {"frequency_cm-1": 435, "symmetry": "Au", "allowed_in": "infrared", "gruneisen_parameter": 1.16, "slope_cm-1_per_GPa": 3.3, "kinetic_energy_and_motion": "O 77%, Sc 21%; stretches Sc–O"}, {"frequency_cm-1": 436, "symmetry": "Bu", "allowed_in": "infrared", "gruneisen_parameter": 1.55, "slope_cm-1_per_GPa": 4.4, "kinetic_energy_and_motion": "O 81%; stretches Sc–O"}, {"frequency_cm-1": 436, "symmetry": "Bg", "allowed_in": "Raman", "gruneisen_parameter": 1.24, "slope_cm-1_per_GPa": 3.5, "kinetic_energy_and_motion": "O 84%; bends GeO₄ groups"}, {"frequency_cm-1": 443, "symmetry": "Ag", "allowed_in": "Raman", "gruneisen_parameter": 0.73, "slope_cm-1_per_GPa": 2.1, "kinetic_energy_and_motion": "O 84%"}, {"frequency_cm-1": 452, "symmetry": "Ag", "allowed_in": "Raman", "gruneisen_parameter": 1.52, "slope_cm-1_per_GPa": 4.5, "kinetic_energy_and_motion": "O 87%; bends GeO₄ groups"}, {"frequency_cm-1": 455, "symmetry": "Bg", "allowed_in": "Raman", "gruneisen_parameter": 1.15, "slope_cm-1_per_GPa": 3.4, "kinetic_energy_and_motion": "O 82%; stretches Sc–O"}, {"frequency_cm-1": 455, "symmetry": "Au", "allowed_in": "infrared", "gruneisen_parameter": 1.42, "slope_cm-1_per_GPa": 4.2, "kinetic_energy_and_motion": "O 88%; bends GeO₄ groups"}, {"frequency_cm-1": 457, "symmetry": "Ag", "allowed_in": "Raman", "gruneisen_parameter": 1.48, "slope_cm-1_per_GPa": 4.4, "kinetic_energy_and_motion": "O 76%, Sc 18%; bends GeO₄ groups"}, {"frequency_cm-1": 466, "symmetry": "Bu", "allowed_in": "infrared", "gruneisen_parameter": 0.61, "slope_cm-1_per_GPa": 1.9, "kinetic_energy_and_motion": "O 69%, Sc 23%"}, {"frequency_cm-1": 467, "symmetry": "Bg", "allowed_in": "Raman", "gruneisen_parameter": 1.22, "slope_cm-1_per_GPa": 3.7, "kinetic_energy_and_motion": "O 74%, Sc 21%; stretches Sc–O"}, {"frequency_cm-1": 476, "symmetry": "Bu", "allowed_in": "infrared", "gruneisen_parameter": 1.84, "slope_cm-1_per_GPa": 5.7, "kinetic_energy_and_motion": "O 78%, Sc 16%; stretches Sc–O"}, {"frequency_cm-1": 487, "symmetry": "Au", "allowed_in": "infrared", "gruneisen_parameter": 1.53, "slope_cm-1_per_GPa": 4.9, "kinetic_energy_and_motion": "O 86%; bends GeO₄ groups"}, {"frequency_cm-1": 489, "symmetry": "Bg", "allowed_in": "Raman", "gruneisen_parameter": 1.73, "slope_cm-1_per_GPa": 5.5, "kinetic_energy_and_motion": "O 88%; stretches Sc–O"}, {"frequency_cm-1": 490, "symmetry": "Ag", "allowed_in": "Raman", "gruneisen_parameter": 1.0, "slope_cm-1_per_GPa": 3.2, "kinetic_energy_and_motion": "O 68%, Sc 28%; stretches Sc–O"}, {"frequency_cm-1": 501, "symmetry": "Bu", "allowed_in": "infrared", "gruneisen_parameter": 1.33, "slope_cm-1_per_GPa": 4.4, "kinetic_energy_and_motion": "O 84%; bends GeO₄ groups"}, {"frequency_cm-1": 511, "symmetry": "Au", "allowed_in": "infrared", "gruneisen_parameter": 1.32, "slope_cm-1_per_GPa": 4.4, "kinetic_energy_and_motion": "O 82%, Sc 16%; stretches Sc–O"}, {"frequency_cm-1": 524, "symmetry": "Bu", "allowed_in": "infrared", "gruneisen_parameter": 1.41, "slope_cm-1_per_GPa": 4.8, "kinetic_energy_and_motion": "O 83%; stretches Sc–O"}, {"frequency_cm-1": 535, "symmetry": "Ag", "allowed_in": "Raman", "gruneisen_parameter": 1.47, "slope_cm-1_per_GPa": 5.2, "kinetic_energy_and_motion": "O 81%; bends GeO₄ groups"}, {"frequency_cm-1": 548, "symmetry": "Bg", "allowed_in": "Raman", "gruneisen_parameter": 1.19, "slope_cm-1_per_GPa": 4.3, "kinetic_energy_and_motion": "O 79%, Sc 16%; stretches Sc–O"}, {"frequency_cm-1": 549, "symmetry": "Au", "allowed_in": "infrared", "gruneisen_parameter": 1.25, "slope_cm-1_per_GPa": 4.5, "kinetic_energy_and_motion": "O 94%; bends GeO₄ groups"}, {"frequency_cm-1": 556, "symmetry": "Bu", "allowed_in": "infrared", "gruneisen_parameter": 1.47, "slope_cm-1_per_GPa": 5.4, "kinetic_energy_and_motion": "O 91%; stretches Sc–O"}, {"frequency_cm-1": 569, "symmetry": "Bg", "allowed_in": "Raman", "gruneisen_parameter": 1.61, "slope_cm-1_per_GPa": 6.0, "kinetic_energy_and_motion": "O 84%; stretches Sc–O"}, {"frequency_cm-1": 600, "symmetry": "Au", "allowed_in": "infrared", "gruneisen_parameter": 1.71, "slope_cm-1_per_GPa": 6.7, "kinetic_energy_and_motion": "O 88%; stretches Sc–O"}, {"frequency_cm-1": 611, "symmetry": "Bu", "allowed_in": "infrared", "gruneisen_parameter": 1.63, "slope_cm-1_per_GPa": 6.5, "kinetic_energy_and_motion": "O 91%; stretches Sc–O"}, {"frequency_cm-1": 634, "symmetry": "Ag", "allowed_in": "Raman", "gruneisen_parameter": 1.54, "slope_cm-1_per_GPa": 6.4, "kinetic_energy_and_motion": "O 92%; stretches Sc–O"}, {"frequency_cm-1": 636, "symmetry": "Bg", "allowed_in": "Raman", "gruneisen_parameter": 1.55, "slope_cm-1_per_GPa": 6.5, "kinetic_energy_and_motion": "O 94%; stretches Sc–O"}, {"frequency_cm-1": 668, "symmetry": "Bu", "allowed_in": "infrared", "gruneisen_parameter": 0.76, "slope_cm-1_per_GPa": 3.3, "kinetic_energy_and_motion": "O 87%; stretches Ge–O antisymmetrically"}, {"frequency_cm-1": 669, "symmetry": "Ag", "allowed_in": "Raman", "gruneisen_parameter": 0.76, "slope_cm-1_per_GPa": 3.4, "kinetic_energy_and_motion": "O 88%; stretches Ge–O antisymmetrically"}, {"frequency_cm-1": 691, "symmetry": "Au", "allowed_in": "infrared", "gruneisen_parameter": 1.17, "slope_cm-1_per_GPa": 5.3, "kinetic_energy_and_motion": "O 87%; stretches Ge–O antisymmetrically"}, {"frequency_cm-1": 695, "symmetry": "Bg", "allowed_in": "Raman", "gruneisen_parameter": 0.79, "slope_cm-1_per_GPa": 3.6, "kinetic_energy_and_motion": "O 86%; stretches Ge–O antisymmetrically"}, {"frequency_cm-1": 708, "symmetry": "Bu", "allowed_in": "infrared", "gruneisen_parameter": 1.38, "slope_cm-1_per_GPa": 6.4, "kinetic_energy_and_motion": "O 88%; stretches Ge–O antisymmetrically"}, {"frequency_cm-1": 741, "symmetry": "Au", "allowed_in": "infrared", "gruneisen_parameter": 0.87, "slope_cm-1_per_GPa": 4.2, "kinetic_energy_and_motion": "O 86%; stretches Ge–O antisymmetrically"}, {"frequency_cm-1": 742, "symmetry": "Ag", "allowed_in": "Raman", "gruneisen_parameter": 1.23, "slope_cm-1_per_GPa": 6.0, "kinetic_energy_and_motion": "O 89%; stretches Ge–O antisymmetrically"}, {"frequency_cm-1": 748, "symmetry": "Bu", "allowed_in": "infrared", "gruneisen_parameter": 1.14, "slope_cm-1_per_GPa": 5.6, "kinetic_energy_and_motion": "O 86%; stretches Ge–O antisymmetrically"}, {"frequency_cm-1": 752, "symmetry": "Bg", "allowed_in": "Raman", "gruneisen_parameter": 1.25, "slope_cm-1_per_GPa": 6.2, "kinetic_energy_and_motion": "O 88%; stretches Ge–O antisymmetrically"}, {"frequency_cm-1": 766, "symmetry": "Au", "allowed_in": "infrared", "gruneisen_parameter": 1.23, "slope_cm-1_per_GPa": 6.2, "kinetic_energy_and_motion": "O 88%; stretches Ge–O antisymmetrically"}, {"frequency_cm-1": 775, "symmetry": "Bg", "allowed_in": "Raman", "gruneisen_parameter": 1.19, "slope_cm-1_per_GPa": 6.0, "kinetic_energy_and_motion": "O 88%; stretches Ge–O antisymmetrically"}, {"frequency_cm-1": 780, "symmetry": "Ag", "allowed_in": "Raman", "gruneisen_parameter": 1.2, "slope_cm-1_per_GPa": 6.1, "kinetic_energy_and_motion": "O 86%; stretches Ge–O antisymmetrically"}, {"frequency_cm-1": 788, "symmetry": "Ag", "allowed_in": "Raman", "gruneisen_parameter": 1.14, "slope_cm-1_per_GPa": 5.9, "kinetic_energy_and_motion": "O 89%; stretches Ge–O antisymmetrically"}, {"frequency_cm-1": 791, "symmetry": "Au", "allowed_in": "infrared", "gruneisen_parameter": 1.05, "slope_cm-1_per_GPa": 5.5, "kinetic_energy_and_motion": "O 92%; stretches Ge–O"}, {"frequency_cm-1": 798, "symmetry": "Bg", "allowed_in": "Raman", "gruneisen_parameter": 1.15, "slope_cm-1_per_GPa": 6.0, "kinetic_energy_and_motion": "O 89%; stretches Ge–O"}, {"frequency_cm-1": 799, "symmetry": "Bu", "allowed_in": "infrared", "gruneisen_parameter": 1.17, "slope_cm-1_per_GPa": 6.1, "kinetic_energy_and_motion": "O 86%; stretches Ge–O antisymmetrically"}, {"frequency_cm-1": 806, "symmetry": "Bg", "allowed_in": "Raman", "gruneisen_parameter": 1.07, "slope_cm-1_per_GPa": 5.6, "kinetic_energy_and_motion": "O 87%; stretches Ge–O antisymmetrically"}, {"frequency_cm-1": 807, "symmetry": "Bu", "allowed_in": "infrared", "gruneisen_parameter": 1.1, "slope_cm-1_per_GPa": 5.8, "kinetic_energy_and_motion": "O 90%; stretches Ge–O antisymmetrically"}, {"frequency_cm-1": 816, "symmetry": "Ag", "allowed_in": "Raman", "gruneisen_parameter": 1.11, "slope_cm-1_per_GPa": 5.9, "kinetic_energy_and_motion": "O 96%; stretches Ge–O"}, {"frequency_cm-1": 819, "symmetry": "Au", "allowed_in": "infrared", "gruneisen_parameter": 1.09, "slope_cm-1_per_GPa": 5.8, "kinetic_energy_and_motion": "O 93%; stretches Ge–O"}, {"frequency_cm-1": 835, "symmetry": "Bu", "allowed_in": "infrared", "gruneisen_parameter": 1.05, "slope_cm-1_per_GPa": 5.7, "kinetic_energy_and_motion": "O 95%; stretches Ge–O"}, {"frequency_cm-1": 836, "symmetry": "Ag", "allowed_in": "Raman", "gruneisen_parameter": 1.03, "slope_cm-1_per_GPa": 5.6, "kinetic_energy_and_motion": "O 97%; stretches Ge–O"}, {"frequency_cm-1": 846, "symmetry": "Au", "allowed_in": "infrared", "gruneisen_parameter": 1.04, "slope_cm-1_per_GPa": 5.8, "kinetic_energy_and_motion": "O 92%; stretches Ge–O"}, {"frequency_cm-1": 848, "symmetry": "Bg", "allowed_in": "Raman", "gruneisen_parameter": 1.04, "slope_cm-1_per_GPa": 5.8, "kinetic_energy_and_motion": "O 92%; stretches Ge–O"}], "bulk_modulus_GPa": 153, "percent_change_of_axes_for_1_percent_of_volume": {"a": 0.29, "b": 0.32, "c": 0.39}}, "structure": {"cell": {"a": 10.918, "b": 10.491, "c": 10.655, "beta": 93.48}, "sites": [["Sc", "8f", 0.0113, 0.1405, 0.4299], ["Sc", "8f", 0.1548, 0.3512, 0.9382], ["Sc", "8f", 0.1767, 0.3152, 0.2454], ["Ge", "4e", 0, 0.8564, 0.25], ["Ge", "8f", 0.1674, 0.3938, 0.544], ["O", "4e", 0, 0.237, 0.25], ["O", "8f", 0.0128, 0.0482, 0.6149], ["O", "8f", 0.0319, 0.3065, 0.5466], ["O", "8f", 0.1366, 0.2305, 0.7805], ["O", "8f", 0.1537, 0.4557, 0.1135], ["O", "8f", 0.1663, 0.2026, 0.075], ["O", "8f", 0.1761, 0.4536, 0.3881], ["O", "8f", 0.1971, 0.1775, 0.3962]], "relaxed_in": "r²SCAN", "starting_structure": "a calculated one from the Materials Project"}, "ground_state": {"method": "r²SCAN", "program": "dft", "energy_above_hull_meV_per_atom": 0, "magnetic_order": "none"}, "notes_on_the_results": {"notes": ["A separate calculation of its harmonic spectrum, by frozen waves, found no imaginary mode at its own wavevectors.", "The remaining notes are on the crystal's structure and ground state.", "Learned potentials relaxed some other structures of this formula and put them higher, and DFT didn't calculate them, so one may still be lower."]}, "run_times": {"this_property": ["r²SCAN relaxation in a fixed cell, 7 runs (48 atoms, 72 k-points): from 43 s (4 steps) to 82 s (5 steps) on 16 vCPUs (AMD EPYC), summing to 6.6 min.", "r²SCAN DFPT Γ-point phonons with their ground state, 3 runs (48 atoms, 18 k-points): 2.5 to 2.9 min each on 16 vCPUs (AMD EPYC), summing to 8.2 min.", "Together these used 3.9 vCPU-hours."]}}